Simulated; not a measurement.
{"formula": "Ta2RhPt6", "space_group": "C2/m", "property": "optical response and colour of a metal", "method": {"name": "r²SCAN", "program": "dft", "known_error": "In our tests on 21 metals, its reflectance near 633 nm missed the measured one by 4 percentage points in the median, but by 19 to 28 in copper, TiN and AuAl₂, and in an earlier test by 38 in VN."}, "notes": ["The spectrum is that of independent particles, without local fields or spin–orbit coupling. The free electrons' damping isn't calculated, but taken as 0.1 eV. The transitions between bands are smeared by 0.1 eV, and their lifetimes, which would smooth peaks and dips, are left out.", "A reflectance is a flat surface's at normal incidence, and the colour is that of its mirror reflection in daylight. They and ε are means over polarisations. The film is free-standing and has that mean ε, and the sunlight is AM1.5G. The sphere is far smaller than the wavelength, and a value for a range is a mean over photon energy. The dip is the lowest clear local minimum from 390 to 750 nm, and its place is only rough.", "The lowest plasmon is taken as the first energy at which ε₁ rises through zero with an ε₂ under 2, or under 5 if that zero is sharp."], "structure": {"cell": {"a": 11.986, "b": 3.886, "c": 6.295, "beta": 108.31}, "sites": [["Ta", "4i", 0.4411, 0, 0.6801], ["Rh", "2a", 0, 0, 0], ["Pt", "4i", 0.1019, 0, 0.6662], ["Pt", "4i", 0.2182, 0, 0.3384], ["Pt", "4i", 0.3356, 0, 0.9958]], "relaxed_in": "r²SCAN", "starting_structure": "a calculated one from the Alexandria database"}, "values": {"unscreened_plasma_energy_of_free_electrons_eV": 3.31, "least_unscreened_plasma_energy_over_polarisations_eV": 2.94, "polarisation_of_plasmon_and_onset": "in the direction in which the crystal conducts best", "lowest_plasmon_eV": null, "interband_onset_eV": null, "reflectance_percent": {"450 nm": 55, "550 nm": 57, "633 nm": 58, "650 nm": 59}, "permittivity_at_633_nm": {"ε1": 0.92, "ε2": 28}, "dip_in_reflectance": {"wavelength_nm": 480, "reflectance_percent": 54}, "interband_ε2": {"0.5 eV": 69, "0.75 eV": 54, "1 eV": 44, "1.25 eV": 49, "1.5 eV": 44, "2 eV": 27, "3 eV": 27, "5 eV": 10}, "colour_CIELAB": {"L*": 80, "a*": 1, "b*": 1, "C*": 2}, "sunlight_absorbed_by_an_opaque_piece_percent": 39, "daylight_through_a_10_nm_film_percent": 17, "width_of_hyperbolic_range_eV": 0.0, "absorption_of_a_small_sphere_in_water_um2_per_um3": {"400 to 700 nm": 9.3, "700 to 1350 nm": 3.1}, "mean_interband_ε2_from_800_to_2500_nm": 50}, "ground_state": {"method": "r²SCAN", "program": "dft", "energy_above_hull_meV_per_atom": 35, "magnetic_order": "none"}, "notes_on_the_results": {"notes": ["The free electrons' plasma energy is 3.31 eV (3.6 along b, 3.4 at 18° from a and 2.9 at 36° from c). The plasmon is given for light polarised in the direction in which the crystal conducts best. That polarisation's ε₁ first rises through zero at 0.60 eV, but with an ε₂ of 61 that is too damped to count as a plasmon. That polarisation has no plasmon up to 24 eV.", "For light polarised in the direction in which the crystal conducts best, the ε₂ of the transitions between bands is already over 1 at 0.3 eV, the lowest energy that is looked at, so no onset is given.", "At 633 nm, by axis, ε is −7.0 + 30i at 28° from c, 4.6 + 26i along b and 5.2 + 27i at 47° from a. Depending on the polarisation, the reflectance runs from 55 to 64%, a contrast of 9 points.", "The absorption of a small sphere of it in water has no strong, clear peak between 0.5 and 5 eV, but rises to 50 μm² per μm³ by 5 eV. The sphere's plasmon needs ε₁ near −3.5 and a small ε₂.", "From 1.32 eV to 3.28 eV, ε₁ is negative for one polarisation and positive for another, and that is the widest of several such stretches. But to count as hyperbolic it has to be larger in size than ε₂ in both, and no such range is 0.05 eV wide. Within that stretch it comes nearest at 1.56 eV, where ε is −11 + 44i at 30° from a and 11 + 42i at 48° from c."]}, "run_times": {"this_property": ["r²SCAN single point with independent-particle optics (9 atoms, 432 k-points, 165 bands, k·p interpolation between the k-points): 3.7 min on 4 vCPUs (AMD EPYC)."]}}